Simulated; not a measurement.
{"formula": "Na3TiIr3S8", "space_group": "R-3m", "property": "orbital make-up of the electronic states", "method": {"name": "r²SCAN, with Löwdin's projections of the states", "program": "our DFT code", "known_error": "In our tests on 61 crystals, our DFT code and VASP agreed within 0.05 eV on a centre and 1 point on a share nine times in ten, but another choice of orbitals often changes a share by 10 to 60% of itself, and typically moves a centre by 0.1 eV, or by 0.3 for an early metal's d and 0.7 for a metal's p."}, "notes": ["Our DFT code projects the states on free atoms' orbitals, made orthogonal by Löwdin's method, and our own script averages over energy, so counts and shares are approximate.", "A shell's centre is the mean energy of the middle 80% of its filled states, over all its element's atoms, and its marks are the means around their 10% and 90% points. Its count includes its share of the bonds, so a formally empty shell has one too.", "Energies are from the valence-band top, and states are counted down to −12 eV, or −17 for Ti 3d and S 3p. A shell may have gaps between its marks, so its centre is a mean and needn't be a level. Weight in a distant band can pull a mark far out, and the centre too.", "The shares of the highest filled and the lowest empty state are means over any states that are degenerate with them. Those within 0.3 eV can differ, since a flatter band nearby can outweigh that state.", "The rest of the states lies in shells that aren't named, such as most elements' outer s, or in no orbital, as between the atoms. Most metals' empty p shells aren't projected on, so their neighbours' counts and shares take in part of that weight.", "These states are calculated without spin–orbit coupling, which would split Ir 5d."], "caution": "The crystal's structure or ground state is in some doubt; see the notes after the results.", "structure": {"cell": {"a": 7.112, "c": 19.48}, "sites": [["Na", "9d", 0.5, 0, 0.5], ["Ti", "3a", 0, 0, 0], ["Ir", "9e", 0.5, 0, 0], ["S", "6c", 0, 0, 0.2717], ["S", "18h", 0.1626, 0.8374, 0.6002]], "relaxed_in": "r²SCAN", "starting_structure": "a calculated one from the Alexandria database"}, "values": {"filled_shells": {"Ti 3d": {"electrons_per_atom": 2.5, "centre_eV": -3.51, "lower_mark_eV": null, "upper_mark_eV": -1.3}, "Ir 5d": {"electrons_per_atom": 7.6, "centre_eV": -2.87, "lower_mark_eV": -5.7, "upper_mark_eV": -0.6}, "S 3p": {"electrons_per_atom": 4.7, "centre_eV": -3.83, "lower_mark_eV": -6.0, "upper_mark_eV": -1.1}}, "shares_within_0.3_eV_of_the_valence_band_top_percent": {"Ir 5d": 54, "S 3p": 42, "Ti 3d": 1, "the rest": 3}, "shares_within_0.3_eV_of_the_conduction_band_bottom_percent": {"Ti 3d": 77, "Ir 5d": 11, "S 3p": 6, "the rest": 5}, "shares_of_the_highest_filled_state_percent": {"Ir 5d": 55, "S 3p": 43, "the rest": 1}, "shares_of_the_lowest_empty_state_percent": {"Ti 3d": 68, "Ir 5d": 19, "S 3p": 4, "the rest": 8}}, "ground_state": {"method": "r²SCAN", "program": "our DFT code", "energy_above_hull_meV_per_atom": 58, "magnetic_order": "none"}, "notes_on_the_results": {"notes": ["Part of Ti 3d lies far down, among the s bands, which pull its lower mark down to −8.5 eV, so that isn't given as a value.", "The remaining notes are on the crystal's structure and ground state.", "In r²SCAN, a gap as narrow as this crystal's is often half the real one, or less."]}, "run_times": {"this_property": ["Our DFT code, r²SCAN single point with density of states (15 atoms, 5×5×5 k-mesh, 10×10×10 k-mesh for the density of states): 19 s on 16 vCPUs (Intel Xeon)."]}}